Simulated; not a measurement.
{"formula": "Rh4Zn2GaSi", "space_group": "P4/mmm", "property": "orbital make-up of the electronic states", "method": {"name": "r²SCAN, with Löwdin's projections of the states", "program": "our DFT code", "known_error": "In our tests on 61 crystals, our DFT code and VASP agreed within 0.05 eV on a centre and 1 point on a share nine times in ten, but another choice of orbitals often changes a share by 10 to 60% of itself, and typically moves a centre by 0.1 eV, or by 0.3 for an early metal's d and 0.7 for a metal's p."}, "notes": ["Our DFT code projects the states on free atoms' orbitals, made orthogonal by Löwdin's method, and our own script averages over energy, so counts and shares are approximate.", "A shell's centre is the mean energy of the middle 80% of its filled states, over all its element's atoms, and its marks are the means around their 10% and 90% points. Its count includes its share of the bonds, so a formally empty shell has one too.", "In our tests against measurement (in arXiv:1505.05245 and arXiv:2007.11150), r²SCAN put the d states of Zn and Cd 1.6 to 3.2 eV too high.", "Energies are from the Fermi level, and states are counted down to −12 eV, or −17 for Zn 3d, Ga 4s, Ga 4p and Si 3p. A shell may have gaps between its marks, so its centre is a mean and needn't be a level. Weight in a distant band can pull a mark far out, and the centre too.", "Densities of states are of both spins, and are converged to about 5%, except beside narrow peaks and in dips. Those at the Fermi level are averaged over about 0.1 eV, so beside a steep edge they take in its tail.", "The rest of the states lies in shells that aren't named, such as most elements' outer s, or in no orbital, as between the atoms. Most metals' empty p shells aren't projected on, so their neighbours' counts and shares take in part of that weight."], "values": {"filled_shells": {"Rh 4d": {"electrons_per_atom": 8.6, "centre_eV": -2.96, "lower_mark_eV": -5.8, "upper_mark_eV": -1.3}, "Zn 3d": {"electrons_per_atom": 10.0, "centre_eV": -7.6, "lower_mark_eV": -7.9, "upper_mark_eV": -6.4}, "Ga 4s": {"electrons_per_atom": 1.2, "centre_eV": -7.87, "lower_mark_eV": -9.3, "upper_mark_eV": -3.7}, "Ga 4p": {"electrons_per_atom": 2.4, "centre_eV": -4.42, "lower_mark_eV": -7.5, "upper_mark_eV": -1.6}, "Si 3p": {"electrons_per_atom": 2.8, "centre_eV": -5.01, "lower_mark_eV": -7.7, "upper_mark_eV": -2.0}}, "states_at_the_fermi_level_per_eV_per_atom": 0.17, "mean_states_per_eV_per_atom_in_ranges_from_the_fermi_level": {"−1.5 to 0 eV": 0.52, "−0.3 to 0 eV": 0.2, "0 to 0.3 eV": 0.16, "0 to 1.5 eV": 0.38}, "shares_at_the_fermi_level_percent": {"Rh 4d": 69, "Si 3p": 8, "Ga 4p": 6, "Ga 4s": 2, "Zn 3d": 1, "the rest": 14}, "states_at_the_fermi_level_per_eV_per_atom_of_its_element": {"Rh 4d": 0.24, "Zn 3d": 0.008, "Ga 4s": 0.021, "Ga 4p": 0.087, "Si 3p": 0.12}}, "structure": {"cell": {"a": 4.189, "c": 5.948}, "sites": [["Rh", "4i", 0, 0.5, 0.2422], ["Zn", "1a", 0, 0, 0], ["Zn", "1d", 0.5, 0.5, 0.5], ["Ga", "1b", 0, 0, 0.5], ["Si", "1c", 0.5, 0.5, 0]], "relaxed_in": "r²SCAN", "starting_structure": "a calculated one from the Open Quantum Materials Database"}, "ground_state": {"method": "r²SCAN", "program": "our DFT code", "energy_above_hull_meV_per_atom": 0, "magnetic_order": "none"}, "notes_on_the_results": {"notes": ["Within 1.5 eV of the Fermi level the density of states, per eV and atom and averaged over about 0.1 eV, is highest (1.44) at the lower end of that range. Within 1.5 eV of the Fermi level it is lowest (0.15) at +0.10 eV."]}, "run_times": {"this_property": ["Our DFT code, r²SCAN single point with density of states (8 atoms, 486 k-points, 2,816-point k-mesh for the density of states): 14 s on 16 vCPUs (AMD EPYC)."]}}